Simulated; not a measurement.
{"formula": "Mg2SnF6", "space_group": "P-31m", "property": "effective masses", "method": {"name": "r²SCAN without spin–orbit coupling or phonons, as the bare bands' conductivity masses, averaged over each edge's carriers at 300 K", "program": "The DFT code and BoltzTraP2 26.3.1", "known_error": "In our tests against HSE06 with spin–orbit coupling, r²SCAN's mean masses were 8% off for the electrons of 12 semiconductors and 13% off for the holes of nine, which were mostly too light."}, "notes": ["A carrier's mass is the harmonic mean over directions.", "The distance to the next band is the least at one k-point, among the states within 0.1 eV of the edge.", "Spin–orbit coupling on its heavy atoms can change the masses markedly.", "Coordinates of k are in the reciprocal axes of the conventional cell.", "The remaining notes are on the crystal's structure and ground state.", "The gap of a halide in r²SCAN is typically 25 to 35% too narrow, by our tests."], "structure": {"cell": {"a": 5.255, "c": 5.095}, "sites": [["Mg", "2c", "1/3", "2/3", 0], ["Sn", "1b", 0, 0, 0.5], ["F", "6k", 0.3669, 0, 0.2109]], "relaxed_in": "r²SCAN", "starting_structure": "a calculated one from the Alexandria database"}, "values": {"electron_mass_mₑ": 0.78, "electron_masses_by_direction_mₑ": {"in the ab plane": 0.82, "along c": 0.72}, "electron_density_of_states_mass_mₑ": 0.84, "effective_density_of_conduction_states_at_300_K_per_cm3": 1.9e+19, "conduction_bottom_at": "A", "distance_to_the_next_conduction_band_eV": 0.97, "hole_mass_mₑ": 1.4, "hole_masses_by_direction_mₑ": {"in the ab plane": 1.6, "along c": 1.1}, "hole_density_of_states_mass_mₑ": 2.2, "effective_density_of_valence_states_at_300_K_per_cm3": 8.1e+19, "valence_top_at": "near k = (0.65, −0.33, 0.19)", "distance_to_the_next_valence_band_eV": 2.82}, "ground_state": {"method": "r²SCAN", "program": "dft", "energy_above_hull_meV_per_atom": 64, "magnetic_order": "none"}, "run_times": {"this_property": ["r²SCAN single point with band energies, 3 runs (9 atoms, 96 k-points): from 6 s (bands at 1 k-point) to 14 s (bands at 133 k-points) on 4 vCPUs (AMD EPYC), summing to 30 s.", "r²SCAN single point with band energies, 3 runs (9 atoms, 96 k-points): from 5 s to 7 s (both of those: bands at 320 k-points) on 16 vCPUs (AMD EPYC), summing to 19 s.", "BoltzTraP2, band interpolation and Boltzmann transport (9 atoms, 3 bands, 396 irreducible k-points): 7 s on 4 vCPUs (AMD EPYC).", "Together these used 7.5 vCPU-minutes."]}}